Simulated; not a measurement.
{"formula": "Ca4AsPO", "space_group": "I4mm", "property": "Seebeck coefficient against doping and temperature", "of": {"carriers": "holes"}, "method": {"name": "Boltzmann equation at a constant relaxation time, on HSE06's bands with spin–orbit coupling, as our own script fitted them to its levels and r²SCAN's", "program": "The DFT code and BoltzTraP2 26.3.1", "known_error": "In our only tests with gaps over 1 eV in r²SCAN, on three oxides and TiCoSb, whose gaps reach 2.2 eV, it fell short of all 14 measured coefficients, typically by a third."}, "notes": ["BoltzTraP2 interpolated the bands from 94 k-points that symmetry leaves distinct, and misses further points near the edges by about 1 meV.", "Each mass is that of one parabolic band with as many holes and the same conductivity or Seebeck coefficient.", "The values without an axis are for grains of all orientations side by side.", "While one sign of carrier conducts, the coefficient depends on how the relaxation time changes with energy, and not on its length. The second set of values has scattering in proportion to the density of states, which in doped crystals missed measurements by more, nearly always falling short, and sometimes had the wrong sign.", "Doping only moves the Fermi level in the static crystal's bands, which is crude at 10²¹ per cm³. Phonon drag and polarons are left out, and whether the crystal can be so doped or so heated isn't calculated.", "The remaining notes are on the crystal's structure and ground state.", "The gap in r²SCAN is typically 20 to 30% too narrow, by our tests."], "values": {"net_doping_per_cm3": [1e+18, 1e+19, 1e+20, 1e+21], "seebeck_coefficient_microvolt_per_K": {"300 K": [498, 302, 133, 51], "600 K": [610, 413, 228, 95], "900 K": [680, 483, 291, 131]}, "seebeck_coefficient_with_scattering_by_density_of_states_microvolt_per_K": {"300 K": [435, 242, 79, 16], "600 K": [532, 335, 151, 37], "900 K": [594, 396, 206, 59]}, "seebeck_coefficient_by_axis_microvolt_per_K": {"a": {"300 K": [500, 305, 135, 55], "600 K": [616, 419, 234, 101], "900 K": [689, 491, 300, 139]}, "c": {"300 K": [493, 297, 127, 38], "600 K": [595, 398, 211, 76], "900 K": [657, 459, 266, 104]}}, "conductivity_over_relaxation_time_1e18_per_ohm_m_s": {"300 K": [0.037, 0.37, 3.4, 27], "600 K": [0.032, 0.32, 3.1, 26], "900 K": [0.028, 0.28, 2.8, 24]}, "conductivity_over_relaxation_time_by_axis_1e18_per_ohm_m_s": {"a": {"300 K": [0.039, 0.38, 3.6, 31], "600 K": [0.034, 0.34, 3.3, 30], "900 K": [0.032, 0.32, 3.1, 28]}, "c": {"300 K": [0.034, 0.34, 3.0, 19], "600 K": [0.028, 0.27, 2.6, 17], "900 K": [0.022, 0.22, 2.1, 15]}}, "fermi_level_below_the_valence_band_top_eV": {"300 K": [-0.08, -0.02, 0.06, 0.25], "600 K": [-0.23, -0.11, 0.02, 0.24], "900 K": [-0.41, -0.23, -0.04, 0.21]}, "conductivity_mass_in_electron_masses": {"300 K": [0.76, 0.77, 0.83, 1.1], "600 K": [0.88, 0.88, 0.92, 1.1], "900 K": [0.99, 0.99, 1.0, 1.2]}, "seebeck_mass_in_electron_masses": {"300 K": [1.0, 1.0, 1.1, 1.7], "600 K": [1.2, 1.2, 1.3, 1.7], "900 K": [1.4, 1.4, 1.5, 1.7]}, "highest_power_factor_over_relaxation_time_1e10_W_per_m_K2_s": {"300 K": 7.2, "600 K": 24, "900 K": 41}, "doping_at_that_power_factor_per_cm3": {"300 K": 7e+20, "600 K": 8e+20, "900 K": 9e+20}, "seebeck_coefficient_at_that_power_factor_microvolt_per_K": {"300 K": 62, "600 K": 106, "900 K": 136}, "with_a_coefficient_of_at_least_100_microvolt_per_K": {"highest_power_factor_over_relaxation_time_1e10_W_per_m_K2_s": {"300 K": 6.1}, "doping_at_that_power_factor_per_cm3": {"300 K": 2e+20}, "seebeck_coefficient_at_that_power_factor_microvolt_per_K": {"300 K": 100}}, "gap_of_these_bands_eV": 1.98}, "structure": {"cell": {"a": 4.508, "c": 15.245}, "sites": [["Ca", "2a", 0, 0, 0], ["Ca", "2a", 0, 0, 0.3455], ["Ca", "4b", 0, 0.5, 0.1679], ["As", "2a", 0, 0, 0.8071], ["P", "2a", 0, 0, 0.5342], ["O", "2a", 0, 0, 0.164]], "relaxed_in": "r²SCAN", "starting_structure": "a calculated one from the Alexandria database"}, "ground_state": {"method": "r²SCAN", "program": "dft", "energy_above_hull_meV_per_atom": 1, "magnetic_order": "none"}, "notes_on_the_results": {"notes": ["The bands are r²SCAN's, corrected by a fit to HSE06's own levels at 56 k-points. Near the edges the fit misses a point that is left out of it by about 5 meV, on average.", "The bands have a gap of 1.98 eV, against a gap of 1.59 eV in r²SCAN with spin–orbit coupling.", "Within 0.3 eV of their top, the valence bands have maxima at Γ (one valley, shared by 2 bands) and at Γ (one valley, 0.17 eV lower).", "The highest power factor is sought among the dopings of 10¹⁷ to 10²¹ per cm³ that give the coefficient the carriers' own sign, and leave the Fermi level within 0.5 eV of the gap. At 300 K its coefficient is under 100 μV/K in size, so the carriers' own conduction of heat would leave a poor thermoelectric."]}, "run_times": {"this_property": ["r²SCAN+SOC single point with band energies, 3 runs (7 atoms, 75 k-points): from 13 s (bands at 33 k-points) to 30 s (bands at 51 k-points) on 16 vCPUs (Intel Xeon), summing to 72 s.", "r²SCAN+SOC single point with band energies, 3 runs (7 atoms, 75 k-points): from 21 s (bands at 4 k-points) to 25 s (bands at 8 k-points) on 4 vCPUs (Intel Xeon), summing to 69 s.", "Gaussian-process model of a hybrid's correction to the bands, 3 runs: 1 to 2 s each on 4 vCPUs (AMD EPYC), summing to 4 s.", "HSE06+SOC single point with band energies, 2 runs (7 atoms, 32 k-points, light settings): 42 s (bands at 20 k-points) and 2.4 min (bands at 28 k-points) on 16 vCPUs.", "BoltzTraP2, band interpolation and Boltzmann transport (7 atoms, 18 bands, 94 irreducible k-points): 5 s on 4 vCPUs (AMD EPYC).", "BoltzTraP2, band interpolation and search for valleys (7 atoms, 18 bands, 94 irreducible k-points): 3 s on 4 vCPUs (AMD EPYC).", "Together these used 74 vCPU-minutes."]}}